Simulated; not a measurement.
{"property": "binding energies and charge levels of a defect pair", "host": "monoclinic HfO₂", "formula": "HfO2", "space_group": "P2_1/c", "defect": "In on a site of Hf next to Sc on a site of Hf", "symbol": "In_Hf–Sc_Hf", "method": "The defects' values and the gaps are calculated by DFT, and not measured. The main ones are the hybrid HSE06's, with PBE0's and r²SCAN's beside them where those were obtained. The program is the DFT code, a plane-wave PAW code, at 420 eV, with one mean-value k-point in each supercell. In every functional the cell is held at r²SCAN's lattice, and the host's sites and the distances between them are r²SCAN's. At each charge r²SCAN relaxed many starts in the small cell (sites, bonds made or broken, spins and random moves), and the best of those in the main cell. HSE06 then relaxed the best few at the charges that might be stable, with further starts where a carrier might settle on one atom. PBE0, whose gap is wider, relaxed HSE06's lowest states again. Charged cells have Kumagai and Oba's correction (Phys. Rev. B 89, 195205), by our own code, with the static permittivity. Band edges are the perfect crystal's in the same functional, a hybrid's from a coarse mesh plus r²SCAN's change to a fine one, and they aren't shifted to the measured gap. As a check of the size, r²SCAN's lowest structures were relaxed again in the large cell. There is no spin–orbit coupling, dispersion term or vibrational energy. Each run's spin is collinear and fixed. Open shells with no net spin were tried only on dangling bonds in a covalent crystal, or where some moments had turned over by themselves. Holes on separate anions were mostly tried only with parallel spins, so their net spin is undecided.", "known_error": "Against 60 measured levels of pairs, most of them in Si and none a deep one in an oxide, this method's HSE06 missed by 0.09 eV on average and by at most 0.42, so close levels or spins may be in the wrong order, and 14 of the 60 came out metastable or at or beyond a band's edge. Against 18 measured binding energies HSE06 missed by 0.21 eV on average and by at most 0.74, nearly always binding too strongly. Other functionals' values weren't checked against measurements. Levels in wide-gap oxides and nitrides are probably less sure, since they move with the share of exact exchange. The large cell moved about 95% of r²SCAN's levels and bindings by 0.09 eV or less, though it tends to move a layered host's further. Searching 61 defects again, with three times the random moves, found a lower state in HSE06 for 5 of them, by 0.2 to 0.5 eV, and at 7 of 183 stable charges.", "definitions": "The two parts are nearest neighbours of their kinds of site, and an interstitial lies beside its partner or on an atom beside it. A binding energy is the separate parts' energy less the pair's, so it's positive where they attract. At a fixed charge the parts share it in the cheapest way that their counted states allow, which may leave a hole (h⁺) or an electron (e⁻) to the crystal. At a given Fermi level each has its own stable charge, and electrons come and go at that level. A neutral defect is the lowest of its neutral state and its charged ones with their carriers given to the crystal, at the band's edge or self-trapped. Each charge has the lowest sites, shape and spin that were found for it, so a level may join states on unlike sites. Levels are thermodynamic. Stable charges, structures and unlabelled values are HSE06's. A level at or just beyond an edge is of a localised state, and may lie inside the real gap, above all where HSE06's is too narrow. Another functional's values are for the same charges, from its own valence band, and may lie outside its own gap. They're left out where no such state was obtained in it, or its lowest isn't counted. A state isn't counted if a carrier has over 30% of its weight spread on the far half of the atoms, so shallow, hydrogen-like levels are missing, and such a donor or acceptor shows as charged across the gap. Nor is one in which the host breaks down at an extreme charge, by joining its anions with more holes than the parts bring or by further atoms leaving their sites, though most that have a milder charge's shape do count, as do most pairs with v_O at +2. Such states weren't searched in full. A state's energy is its cell's less the perfect cell's, with its electrons exchanged at the valence band's top and no reservoir for its atoms. Its nearest atoms are in Å from its middle. An atom's moment is the spin in its share of the cell, which can be a neighbour's dangling bond's. A small v is a vacancy.", "notes_with_values_in_HSE06_unless_they_name_another_method": ["Some of these results are doubtful; see the notes after them."], "band_gap_eV": {"HSE06": 5.69, "PBE0": 6.45, "r2SCAN": 4.59}, "binding_energies": {"at_fixed_charge": [{"reaction": "In_Hf(+1) + Sc_Hf(0) → In_Hf–Sc_Hf(+1)", "doubt": "Undecided, since in HSE06 it would move by +0.4 eV with the rearranged states that aren't counted.", "binding_eV": {"HSE06": 0.22, "PBE0": 0.22}}, {"reaction": "In_Hf(0) + Sc_Hf(0) → In_Hf–Sc_Hf(0)", "doubt": "Undecided, since in HSE06 it would move by -0.7 eV with the rearranged states that aren't counted.", "binding_eV": {"HSE06": 0.2, "PBE0": 0.21}}, {"reaction": "In_Hf(0) + Sc_Hf(-1) → In_Hf–Sc_Hf(-1)", "binding_eV": {"HSE06": 0.17, "PBE0": 0.18, "r2SCAN": 0.02, "r2SCAN_in_the_large_cell": 0.04}}, {"reaction": "In_Hf(-1) + Sc_Hf(-1) → In_Hf–Sc_Hf(-2)", "binding_eV": {"HSE06": -0.17, "PBE0": -0.17, "r2SCAN": -0.17, "r2SCAN_in_the_large_cell": -0.17}}], "by_fermi_level_in_HSE06": [{"fermi_level": "the host's own trapped hole's", "reaction": "In_Hf(+1) + Sc_Hf(+1) + e⁻ → In_Hf–Sc_Hf(+1)", "doubt": "Undecided, since in HSE06 it would move by -0.6 eV with the rearranged states that aren't counted.", "binding_eV": {"HSE06": 0.06}}, {"fermi_level": "mid-gap", "reaction": "In_Hf(-1) + Sc_Hf(-1) → In_Hf–Sc_Hf(-2)", "binding_eV": {"HSE06": -0.17}}, {"fermi_level": "the conduction band's bottom", "reaction": "In_Hf(-1) + Sc_Hf(-1) → In_Hf–Sc_Hf(-2)", "binding_eV": {"HSE06": -0.17}}], "between_neutral_defects_in_HSE06": {"binding_eV": {"HSE06": 0.2}, "with_their_carriers_in_the_crystal": []}, "further_apart_in_r2SCAN": {"charge": -2, "about": "Some pairings beyond nearest neighbours, on the nearest pair's kinds of site, each relaxed once at its spin, with no search. A negative energy means that it's bound more strongly.", "pairings": [{"sites_apart_Å": 4.54, "energy_above_the_nearest_pair_eV": {"r2SCAN": -0.04}}]}}, "stable_charges_in_HSE06": [1, 0, -1, -2], "charge_transition_levels": [{"transition": "(+1/0)", "above_valence_band_eV": {"HSE06": 0.37, "PBE0": 0.75, "r2SCAN": 0.64, "r2SCAN_in_the_large_cell": 0.65}, "below_conduction_band_in_HSE06_eV": 5.32}, {"transition": "(0/-1)", "above_valence_band_eV": {"HSE06": 0.59, "PBE0": 0.97, "r2SCAN": 0.07, "r2SCAN_in_the_large_cell": 0.06}, "below_conduction_band_in_HSE06_eV": 5.1}, {"transition": "(-1/-2)", "above_valence_band_eV": {"HSE06": 0.92, "PBE0": 1.3, "r2SCAN": 0.28, "r2SCAN_in_the_large_cell": 0.28}, "below_conduction_band_in_HSE06_eV": 4.77}], "parts_alone": {"In_Hf": {"stable_charges_in_HSE06": [1, 0, -1], "charge_transition_levels": [{"transition": "(+1/0)", "above_valence_band_eV": {"HSE06": 0.35, "PBE0": 0.73}, "below_conduction_band_in_HSE06_eV": 5.34}, {"transition": "(0/-1)", "above_valence_band_eV": {"HSE06": 0.57, "PBE0": 0.95, "r2SCAN": 0.09, "r2SCAN_in_the_large_cell": 0.07}, "below_conduction_band_in_HSE06_eV": 5.11}]}, "Sc_Hf": {"stable_charges_in_HSE06": [1, 0, -1], "charge_transition_levels": [{"transition": "(+1/0)", "above_valence_band_eV": {"HSE06": 0.27, "PBE0": 0.65}, "below_conduction_band_in_HSE06_eV": 5.42}, {"transition": "(0/-1)", "above_valence_band_eV": {"HSE06": 0.56, "PBE0": 0.94}, "below_conduction_band_in_HSE06_eV": 5.13}]}}, "states": [{"method": "HSE06", "charge": 1, "stable_for_fermi_levels_eV": [0.0, 0.37], "net_spin_μB": 3, "structure": "One In lies on a 7-fold site of Hf, with 7 O at 2.08 to 2.53 Å. One Sc lies on a 7-fold site of Hf, with 7 O at 2.07 to 2.18 Å. Those two atoms are 3.52 Å apart. Its largest moments, in μB, are 0.86 on O, 0.80 on O, 0.74 on O and 0.30 on O.", "energy_eV": {"HSE06": 23716.86}, "of_which_Kumagai_Oba_correction_eV": -0.159, "nearest_atoms": ["In 0.27 -1.16 -1.30", "Sc -0.27 1.16 1.30", "O 1.24 -0.17 0.82", "O 2.13 -2.02 -0.99", "O -1.70 -0.02 2.32", "O -0.34 -2.55 -2.77", "O -0.77 2.62 -0.15", "O -1.19 2.68 2.50", "O -1.21 0.06 -0.32", "O 1.55 2.28 1.60", "O 0.77 0.33 3.03", "O -0.77 -2.65 -0.09", "O 1.57 0.50 -1.94", "O -0.75 0.05 -3.01"], "next_state_found": {"method": "HSE06", "higher_by_eV": {"HSE06": 0.08}, "net_spin_μB": 3, "structure": "One In lies on a 7-fold site of Hf, with 7 O at 2.09 to 2.56 Å. One Sc lies on a 7-fold site of Hf, with 7 O at 2.08 to 2.17 Å. Those two atoms are 3.48 Å apart. Its largest moments, in μB, are 0.80 on O, 0.79 on O, 0.77 on O and 0.29 on O."}}, {"method": "HSE06", "charge": 0, "stable_for_fermi_levels_eV": [0.37, 0.59], "net_spin_μB": 2, "structure": "One In lies on a 7-fold site of Hf, with 7 O at 2.09 to 2.52 Å. One Sc lies on a 7-fold site of Hf, with 7 O at 2.07 to 2.18 Å. Those two atoms are 3.52 Å apart. Its largest moments, in μB, are 0.79 on O, 0.79 on O and 0.26 on O.", "energy_eV": {"HSE06": 23717.227}, "of_which_Kumagai_Oba_correction_eV": 0, "nearest_atoms": ["In 0.31 -1.13 -1.32", "Sc -0.31 1.13 1.32", "O 1.23 -0.17 0.82", "O 2.09 -2.14 -0.91", "O 1.49 0.47 -1.99", "O -0.80 2.59 -0.12", "O -1.74 -0.05 2.34", "O -0.37 -2.56 -2.75", "O -1.23 2.65 2.52", "O 1.52 2.23 1.60", "O -1.25 0.03 -0.29", "O 0.72 0.30 3.05", "O -0.79 -2.67 -0.08", "O -0.86 0.02 -3.00"], "next_state_found": {"method": "HSE06", "higher_by_eV": {"HSE06": 0.09}, "net_spin_μB": 2, "structure": "One In lies on a 7-fold site of Hf, with 7 O at 2.08 to 2.43 Å. One Sc lies on a 7-fold site of Hf, with 7 O at 2.08 to 2.27 Å. Those two atoms are 3.55 Å apart. Its largest moments, in μB, are 0.84 on O, 0.69 on O and 0.24 on O."}}, {"method": "HSE06", "charge": -1, "stable_for_fermi_levels_eV": [0.59, 0.92], "net_spin_μB": 1, "structure": "One In lies on a 7-fold site of Hf, with 7 O at 2.10 to 2.40 Å. One Sc lies on a 7-fold site of Hf, with 7 O at 2.08 to 2.26 Å. Those two atoms are 3.54 Å apart. Its largest moments, in μB, are 0.71 on O and 0.21 on O.", "energy_eV": {"HSE06": 23717.815}, "of_which_Kumagai_Oba_correction_eV": 0.318, "nearest_atoms": ["In 0.24 -1.16 -1.31", "Sc -0.24 1.16 1.31", "O 1.52 2.22 1.63", "O 1.07 -0.38 0.79", "O 2.03 -2.18 -0.94", "O 1.41 0.45 -1.99", "O -0.86 2.59 -0.13", "O -0.44 -2.60 -2.75", "O 0.65 0.27 3.05", "O -1.30 2.64 2.52", "O -1.31 0.02 -0.31", "O -1.78 -0.05 2.32", "O -0.87 -2.69 -0.08", "O -0.94 -0.01 -3.01"], "next_state_found": {"method": "HSE06", "higher_by_eV": {"HSE06": 0.06}, "net_spin_μB": 1, "structure": "One In lies on a 7-fold site of Hf, with 7 O at 2.08 to 2.38 Å. One Sc lies on a 7-fold site of Hf, with 7 O at 2.06 to 2.25 Å. Those two atoms are 3.38 Å apart. Its largest moments, in μB, are 0.84 on O."}}, {"method": "HSE06", "charge": -2, "stable_for_fermi_levels_eV": [0.92, 5.69], "net_spin_μB": 0, "structure": "One Sc lies on a 7-fold site of Hf, with 7 O at 2.06 to 2.34 Å. One In lies on a 7-fold site of Hf, with 7 O at 2.10 to 2.40 Å. Those two atoms are 3.96 Å apart.", "energy_eV": {"HSE06": 23718.732}, "of_which_Kumagai_Oba_correction_eV": 0.814, "nearest_atoms": ["Sc -0.21 1.48 1.30", "In 0.21 -1.48 -1.30", "O 0.94 3.01 0.56", "O 1.52 0.40 1.59", "O 2.01 -0.44 -1.02", "O 1.37 -3.09 -2.07", "O -0.94 0.06 -0.13", "O 0.52 2.15 3.21", "O -0.48 -0.04 -2.78", "O -1.82 2.62 2.29", "O 0.97 -2.21 0.64", "O -1.41 -2.68 -0.31", "O -1.34 -0.10 2.51", "O -1.41 2.58 -0.39", "O -0.99 -2.62 -3.02"], "next_state_found": {"method": "HSE06", "higher_by_eV": {"HSE06": 0.05}, "net_spin_μB": 0, "structure": "One In lies on a 7-fold site of Hf, with 7 O at 2.11 to 2.41 Å. One Sc lies on a 7-fold site of Hf, with 7 O at 2.07 to 2.34 Å. Those two atoms are 3.41 Å apart."}}, {"method": "HSE06", "charge": -4, "stable_for_fermi_levels_eV": null, "net_spin_μB": 0, "structure": "One In lies on a 7-fold site of Hf, with 7 O at 2.21 to 2.72 Å. One Sc lies on a 7-fold site of Hf, with 7 O at 1.94 to 2.58 Å. Those two atoms are 3.72 Å apart.", "energy_eV": {"HSE06": 23730.868}, "of_which_Kumagai_Oba_correction_eV": 2.276}], "search": {"charges_tried": [-4, -3, -2, -1, 0, 1, 2], "r2SCAN_relaxations_in_the_small_cell": 448, "r2SCAN_relaxations_in_the_main_cell": 43, "HSE06_relaxations": 33}, "host_crystal": {"lattice": "relaxed in r²SCAN", "primitive_cell_Å": ["5.1140 0.0000 -0.0063", "0.0000 5.1815 0.0000", "-0.8642 0.0000 5.2243"], "atoms_Å": ["Hf 0.8923 0.2168 1.5230", "Hf 3.3574 4.9648 3.6950", "Hf 3.7896 2.8075 1.0828", "Hf 0.4602 2.3740 4.1351", "O -0.1845 3.8465 2.7241", "O 4.4343 1.3350 2.4938", "O 4.0022 1.2557 5.1060", "O 0.2476 3.9258 0.1120", "O 1.6318 0.8613 3.4243", "O 2.6180 4.3202 1.7937", "O 2.1859 3.4521 4.4058", "O 2.0639 1.7294 0.8121"], "static_permittivity_in_r2SCAN_xx_yy_zz": [19.8, 18.3, 15.0], "supercells": {"small": {"atoms": 96, "nearest_image_Å": 10.6}, "main": {"atoms": 144, "nearest_image_Å": 12.4, "matrix": [[-1, 2, -1], [1, 2, 1], [2, -1, -1]], "k_point": [0.23, -0.23, -0.208]}, "large": {"atoms": 288, "nearest_image_Å": 15.9}}}, "notes_on_the_results": {"notes_with_values_in_HSE06_unless_they_name_another_method": ["In_Hf–Sc_Hf(+1) has a state in which atoms of the host have joined or left their sites to take the further holes, which isn't counted. It would lie under the less positive charges for a Fermi level below 1.05 eV. The state that is given lies 1.28 eV above it.", "In_Hf–Sc_Hf(+2) has a state in which atoms of the host have joined or left their sites to take the further holes, which isn't counted. It would lie under the less positive charges for a Fermi level below 0.74 eV.", "In_Hf(+1) has a state in which atoms of the host have joined or left their sites to take the further holes, which isn't counted. It would lie under the less positive charges for a Fermi level below 0.79 eV. The state that is given lies 0.66 eV above it.", "In_Hf(+2) has a state in which atoms of the host have joined or left their sites to take the further holes, which isn't counted. It would lie under the less positive charges for a Fermi level below 0.59 eV.", "Sc_Hf(+1) has a state in which atoms of the host have joined or left their sites to take the further holes, which isn't counted. It would lie under the less positive charges for a Fermi level below 0.90 eV. The state that is given lies 0.98 eV above it.", "Sc_Hf(+2) has a state in which atoms of the host have joined or left their sites to take the further holes, which isn't counted. It would lie under the less positive charges for a Fermi level below 0.68 eV.", "In HSE06 the host traps a hole by itself, 0.10 eV from the band's edge, so a further one that a defect holds no more than 0.05 eV deeper isn't counted."]}, "run_times": ["search of many r²SCAN relaxations, four at a time, in the small cell, 9 runs (96 atoms): 1,917 to 4,245 s each on 16 vCPUs (AMD EPYC).", "r²SCAN relaxation, in the main cell, 45 runs: 76 to 626 s each on 8 vCPUs (AMD EPYC, Intel Xeon).", "HSE06 band edges, in the primitive cell (12 atoms): 17 s on 32 vCPUs (AMD EPYC).", "r²SCAN band edges, in the primitive cell, 2 runs (12 atoms): 8 to 42 s each on 32 vCPUs (AMD EPYC).", "HSE06 relaxation, in the main cell, 34 runs: 7 to 46 s each on one H100.", "HSE06 relaxation, in the main cell, which ended unfinished: 20 s on one H100.", "r²SCAN relaxation, in the large cell: 94 s on 32 vCPUs (AMD EPYC).", "r²SCAN relaxation, in the large cell, 5 runs: 7 to 18 s each on one H100.", "PBE0 relaxation, in the main cell, 6 runs: 6 to 22 s each on one H100.", "PBE0 band edges, in the primitive cell (12 atoms): 15 s on 32 vCPUs (AMD EPYC)."]}